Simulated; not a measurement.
{"formula": "Ag2HgGeS4", "space_group": "I-42m", "property": "infrared spectrum", "method": {"name": "r²SCAN, from the harmonic vibrations at Γ and the Born charges", "program": "dft", "known_error": "In our tests of r²SCAN on 200 measured infrared and Raman lines of 41 crystals, half of the frequencies were within 1.6% and nine in ten within 7%, soft ones worst, but no intensity was compared with a measurement."}, "notes": ["By symmetry, the optical modes are 2A1 + 2B1, seen in Raman spectra alone; 4B2 + 6E, seen in both Raman and infrared spectra; and A2, seen in neither.", "Only a few kinds of bond are examined in naming a mode's motion, so it may also stretch others.", "The lines are at their harmonic, transverse frequencies. Stability away from Γ wasn't calculated. Intensities are areas, averaged over directions and for a mole of the formula as it's written. A relative one has the largest as 100, and is null where symmetry forbids the line. Brackets give the direction of the field that is absorbed. Only the main shares of the kinetic energy are given.", "The values leave out spin–orbit coupling.", "The remaining notes are on the crystal's structure and ground state.", "r²SCAN puts Cu's and Ag's filled d levels too high, so such a compound's gap is typically 0.6 to 1.1 eV too narrow, and can close."], "structure": {"cell": {"a": 5.627, "c": 11.701}, "sites": [["Ag", "4d", 0, 0.5, 0.25], ["Hg", "2a", 0, 0, 0], ["Ge", "2b", 0, 0, 0.5], ["S", "8i", 0.2232, 0.2232, 0.3837]], "relaxed_in": "r²SCAN", "starting_structure": "a calculated one from the Alexandria database"}, "values": {"infrared_active_lines": 10, "strongest_line_cm-1": 349, "its_intensity_km_per_mol": 960, "total_intensity_km_per_mol": 2283, "highest_polar_longitudinal_frequency_cm-1": 385, "lines": [{"frequency_cm-1": 22, "symmetry": "E (⊥ c)", "relative_intensity": 0, "raman_active": true, "kinetic_energy": "Ag 46%, Hg 45%"}, {"frequency_cm-1": 43, "symmetry": "B2 (∥ c)", "relative_intensity": 0, "raman_active": true, "kinetic_energy": "Hg 62%, Ge 19%"}, {"frequency_cm-1": 46, "symmetry": "B1", "relative_intensity": null, "raman_active": true, "kinetic_energy": "Ag 91%"}, {"frequency_cm-1": 60, "symmetry": "E (⊥ c)", "relative_intensity": 1, "raman_active": true, "kinetic_energy": "Ag 85%"}, {"frequency_cm-1": 119, "symmetry": "E (⊥ c)", "relative_intensity": 27, "raman_active": true, "kinetic_energy": "Ge 30%, S 29%, Ag 22%"}, {"frequency_cm-1": 131, "symmetry": "B2 (∥ c)", "relative_intensity": 6, "raman_active": true, "kinetic_energy": "Ag 54%, Ge 25%, S 19%", "motion": "stretches Ag–S"}, {"frequency_cm-1": 214, "symmetry": "E (⊥ c)", "relative_intensity": 26, "raman_active": true, "kinetic_energy": "S 75%, Ge 16%", "motion": "bends GeS₄ groups"}, {"frequency_cm-1": 228, "symmetry": "A2", "relative_intensity": null, "raman_active": false, "kinetic_energy": "S 100%", "motion": "turns GeS₄ groups"}, {"frequency_cm-1": 234, "symmetry": "E (⊥ c)", "relative_intensity": 33, "raman_active": true, "kinetic_energy": "S 90%", "motion": "turns GeS₄ groups"}, {"frequency_cm-1": 248, "symmetry": "B2 (∥ c)", "relative_intensity": 16, "raman_active": true, "kinetic_energy": "S 84%", "motion": "bends GeS₄ groups"}, {"frequency_cm-1": 267, "symmetry": "A1", "relative_intensity": null, "raman_active": true, "kinetic_energy": "S 100%", "motion": "bends GeS₄ groups"}, {"frequency_cm-1": 268, "symmetry": "B1", "relative_intensity": null, "raman_active": true, "kinetic_energy": "S 91%", "motion": "bends GeS₄ groups"}, {"frequency_cm-1": 345, "symmetry": "A1", "relative_intensity": null, "raman_active": true, "kinetic_energy": "S 100%", "motion": "stretches Ge–S symmetrically"}, {"frequency_cm-1": 349, "symmetry": "E (⊥ c)", "relative_intensity": 100, "raman_active": true, "kinetic_energy": "S 71%, Ge 29%", "motion": "stretches Ge–S antisymmetrically"}, {"frequency_cm-1": 371, "symmetry": "B2 (∥ c)", "relative_intensity": 29, "raman_active": true, "kinetic_energy": "S 67%, Ge 33%", "motion": "stretches Ge–S antisymmetrically"}]}, "ground_state": {"method": "r²SCAN", "program": "dft", "energy_above_hull_meV_per_atom": 11, "magnetic_order": "none"}, "notes_on_the_results": {"notes": ["The Born charges, as means over directions and each element's atoms, are 1.17 for Ag, 2.71 for Hg, 2.97 for Ge and −2.00 for S. A line's dipole needn't follow from the mean Born charges, since their principal values run from 1.85 to 3.14 for Hg and from −3.19 to −1.22 for S.", "The remaining notes are on the crystal's structure and ground state.", "The crystal lies 11 meV per atom above another structure of this formula, one from the Materials Project in space group Pc."]}, "run_times": {"this_property": ["r²SCAN DFPT Γ-point phonons, permittivity and Born charges with their ground state (8 atoms, 200 k-points, further k-points of its own for the field's response): 83 s on 16 vCPUs (AMD EPYC).", "r²SCAN DFPT Γ-point phonons with their ground state (8 atoms, 864 k-points): 96 s on 16 vCPUs (AMD EPYC).", "Together these used 48 vCPU-minutes."]}}